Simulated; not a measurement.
{"formula": "Rh2NbGa", "space_group": "P4/mmm", "property": "relaxed structure and formation energy", "method": {"name": "r²SCAN", "program": "dft", "known_error": "On alloys and other crystals with few anions or none in our tests, it missed measured formation enthalpies by 0.05 eV per atom and volumes by 1.5% on average. Its competing phases and elements may have used any of our builds. Put on one zero, their energies agreed within 0.13 meV per atom in nine of ten, but about one magnetic run in fifty ended in another state."}, "notes": ["A learned potential took the relaxation's first steps, and DFT finished it. No distortion of lower symmetry was looked for, except any that an order of spins or orbitals brings, so the crystal may be unstable against one.", "The hull is built from a list of measured and predicted phases of these elements, in the same method. Most of those were relaxed by a learned potential and then loosely by DFT, which in a few left the potential's cell as it was.", "In our tests the cohesive energies of 22 transition metals missed by 0.4 eV per atom on average, and a compound carries its elements' errors in proportion.", "The states at the Fermi level are averaged over about 0.1 eV.", "The formation energy is relative to fcc Rh, bcc Nb and α-Ga."], "values": {"formation_energy_eV_per_atom": -0.65, "energy_above_hull_meV_per_atom": 38, "cohesive_energy_eV_per_atom": 5.69, "band_gap_eV": 0.0, "states_at_fermi_level_per_eV_per_atom": 0.48, "unenhanced_sommerfeld_coefficient_mJ_per_K2_per_mol_of_atoms": 1.14, "density_g_per_cm3": 10.5, "volume_Å3_per_atom": 14.56, "magnetic_order": "none", "dimensions_of_bonding": 3, "is_polar": false, "nearest_neighbours_Å": {"Rh–Ga": 2.58, "Rh–Nb": 2.8}, "neighbours": {"Rh": "4 Ga at 2.58 Å, 4 Nb at 2.80 Å and 4 Rh at 2.89 Å", "Nb": "8 Rh at 2.80 Å and 4 Nb at 2.89 Å [cuboctahedron]", "Ga": "8 Rh at 2.58 Å and 4 Ga at 2.89 Å [distorted cuboctahedron]"}, "shortest_distances_of_other_pairs_Å": {"Nb–Ga": 3.49}, "lowest_mixture_of_other_formulas": [{"formula": "Nb2Rh5Ga", "space_group": "Pbam", "share_of_atoms": 0.4, "formation_energy_eV_per_atom": -0.647, "structure_is_from": "Alexandria"}, {"formula": "NbRh3Ga2", "space_group": "P4/mmm", "share_of_atoms": 0.3, "formation_energy_eV_per_atom": -0.688, "structure_is_from": "Alexandria"}, {"formula": "NbRhGa", "space_group": "P6_3/mmc", "share_of_atoms": 0.3, "formation_energy_eV_per_atom": -0.63, "structure_is_from": "OQMD"}], "energy_above_that_mixture_meV_per_atom": 4}, "structure": {"cell": {"a": 2.887, "c": 6.988}, "sites": [["Rh", "2g", 0, 0, 0.2732], ["Nb", "1c", 0.5, 0.5, 0], ["Ga", "1d", 0.5, 0.5, 0.5]], "relaxed_in": "r²SCAN", "before_relaxation": {"source": "a calculated one from the Alexandria database", "space_group": "P4/mmm", "cell": {"a": 2.91, "c": 7.074}, "sites": [["Rh", "2g", 0, 0, 0.2732], ["Nb", "1c", 0.5, 0.5, 0], ["Ga", "1d", 0.5, 0.5, 0.5]]}}, "notes_on_the_results": {"notes": ["The crystal lies 38 meV per atom above another structure of this formula, one from Alexandria in space group I4/mmm. That structure has a formation energy of −0.687 eV per atom and 14.7 Å³ per atom, and is listed with 4 atoms in its primitive cell. On its own mesh of k-points, that structure's gap is zero in r²SCAN.", "No lower state came from starting with parallel or opposed spins."]}, "run_times": {"relaxation_and_ground_state": ["The learned potential PET-MAD, first guess at the structure, which DFT may not use (4 atoms): 16 s on 4 vCPUs (AMD EPYC).", "r²SCAN single point, 9 runs: from 4 s (4 atoms, 576 k-points, light settings) to 12 s (8 atoms, 288 k-points, spin-polarised, light settings) on 4 vCPUs, summing to 69 s.", "r²SCAN relaxation (4 atoms, 648 k-points, 5 steps): 11 s on 4 vCPUs (Intel Xeon).", "r²SCAN relaxation (4 atoms, 3,584 k-points, 6 steps): 12 s on 16 vCPUs (AMD EPYC).", "r²SCAN single point with band energies (4 atoms, 726 k-points, bands at 333 k-points): 6 s on 4 vCPUs (AMD EPYC).", "Together these used 10 vCPU-minutes."]}}